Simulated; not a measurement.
{"material": "HfO2 with Zr on 75% of the cation sites, with the dopants filling adjacent cation planes in turn, normal to the polar phase's c axis, stress-free", "wanted": "its permittivity, stiffness and piezoelectric constants", "series": ["HfO2 with n Zr on cation sites, in a cell of 32 formula units, with the dopants filling adjacent cation planes in turn, normal to the polar phase's c axis, stress-free: the number n changes", "HfO2 with 24 Zr on cation sites, in a cell of 32 formula units, stress-free: the dopants' arrangement changes"], "method": "Plane-wave PAW DFT in our DFT code, at 0 K, in a neutral periodic cell of 32 formula units, Zr24Hf8O64, with a smooth cutoff centred at 570 eV (510 in HSE06). Structures were searched with the learned potential PET-MAD, and relaxed on the forces of r²SCAN+rVV10. The search for the tetragonal phase leans against forms in which Hf and Zr lose their eighth bond, so such a form can lie lower. The cell's edges are relaxed and its angles held, but for the monoclinic one. Values in r²SCAN, PBEsol, LDA and HSE06 are each relaxed again in that functional, on its own lattice. Gaps are between the last filled and the first empty level on four k-points that include Γ, after a search for lower electronic states. Optical permittivities and Born charges are by perturbation theory, on k-points that our DFT code refines. The ions' harmonic response, the stiffness and the Berry phases are by finite differences on the k-point (¼, ¼, ¼), and in HSE06 on those four points.", "definitions": "Permittivities are relative and at fixed strain, stiffnesses are at fixed field, and piezoelectric constants are the proper ones. All are those of one domain, with no part from moving walls, hopping defects or a change of phase. Axes 1, 2 and 3 are x, y and z, which lie along or near each cell's a, b and c. In the polar phase a is the long axis, and c points along the polarisation as counted from the fluorite structure. The tetragonal phase has a cell like the fluorite's, and its fourfold axis is that of its largest shift, which is usually a. d33f is along c, with the plane across it clamped. A mean is a third of the trace. The effective polar frequency is that at which one vibration with all the Born charges' strength would give the ions' part of the permittivity. The shifts are means along axis 3, for a field or a strain along it, and linearity is tested only there. Coordinations are Hoppe's effective ones.", "known_errors": ["Mean errors of r²SCAN+rVV10 against measurements at room temperature, with marks that were set beforehand: monoclinic and polar fluorites' static permittivity, 17% on 4 values (mark 25%); bulk yttria-stabilised zirconia's static permittivity, 21% on 4 values (mark 20%) and 44% on 1 change with doping, which misses; doped tetragonal and cubic films' static permittivity, 41% on 6 values (mark 25%), which misses; yttria-stabilised zirconia's optical permittivity, 9% on 1 value (mark 10%).", "For HfO2 and its alloys alone, the sizes were off by these amounts: static permittivity −31 to +145% (8 values).", "For ZrO2 and its alloys alone, the sizes were off by these amounts: static permittivity −11 to +27% (6 values); optical permittivity +9% (1 value).", "Laboratories differ by up to about half on these permittivities. Stiffnesses, piezoelectric constants, strained films and uncompensated vacancies weren't checked against measurements.", "Against denser k-meshes, in one or two doped cells, the semilocal permittivities, stiffnesses and e33 moved by 0.2% at most, and the shears' e by under 2%, but the one k-point splits tetragonal HfO2's two equal principal values by up to 6%.", "In 16 polar cells VASP, along our DFT code's patterns of shifts, differed on average by 2.9% in the ions' part of ε33, 3.7% in e33 and 0.6% in C33.", "In 3 doped hafnias, the standard deviation between two or three quasi-random arrangements was 0 to 2% in the monoclinic phase's mean static permittivity, 1 to 5% in the polar one's, 18 to 39% in the tetragonal one's and 7 to 43% in e33.", "In 5 doped zirconias, the standard deviation between two or three quasi-random arrangements was 0 to 1% in the monoclinic phase's mean static permittivity, 1 to 10% in the polar one's, 2 to 7% in the tetragonal one's and 3 to 32% in e33."], "phases": {"polar orthorhombic (Pca2₁)": {"mean_static_permittivity": {"r²SCAN+rVV10": 23.9, "r²SCAN": 24.7, "PBEsol": 25.3, "LDA": 23.6, "HSE06": 23.7}, "static_permittivity_11_22_33": {"r²SCAN+rVV10": [20.7, 25.9, 25.1], "r²SCAN": [21.2, 26.9, 25.9], "PBEsol": [22.0, 27.9, 25.9], "LDA": [20.7, 26.0, 24.2], "HSE06": [20.3, 25.7, 25.0]}, "mean_optical_permittivity": {"r²SCAN+rVV10": 4.98, "r²SCAN": 4.96, "PBEsol": 5.43, "LDA": 5.42, "HSE06": 4.62}, "e33_C_per_m2": {"r²SCAN+rVV10": -1.58, "r²SCAN": -1.42, "PBEsol": -1.49, "LDA": -1.69, "HSE06": -1.38}, "e31_C_per_m2": {"r²SCAN+rVV10": -1.63, "r²SCAN": -1.9, "PBEsol": -1.55, "LDA": -1.22, "HSE06": -1.96}, "e32_C_per_m2": {"r²SCAN+rVV10": -1.77, "r²SCAN": -1.77, "PBEsol": -1.68, "LDA": -1.61, "HSE06": -1.68}, "e15_C_per_m2": {"r²SCAN+rVV10": -0.25, "r²SCAN": -0.3, "PBEsol": -0.25, "LDA": -0.18, "HSE06": -0.32}, "e24_C_per_m2": {"r²SCAN+rVV10": 0.71, "r²SCAN": 0.71, "PBEsol": 0.76, "LDA": 0.76, "HSE06": 0.62}, "d33_pm_per_V": {"r²SCAN+rVV10": -2.5, "r²SCAN": -1.8, "PBEsol": -2.4, "LDA": -3.2, "HSE06": -1.7}, "d31_pm_per_V": {"r²SCAN+rVV10": -2.4, "r²SCAN": -3.7, "PBEsol": -2.3, "LDA": -0.9, "HSE06": -4.1}, "d32_pm_per_V": {"r²SCAN+rVV10": -2.7, "r²SCAN": -2.6, "PBEsol": -2.7, "LDA": -2.6, "HSE06": -2.2}, "d15_pm_per_V": {"r²SCAN+rVV10": -2.7, "r²SCAN": -3.5, "PBEsol": -2.9, "LDA": -1.9, "HSE06": -3.7}, "d24_pm_per_V": {"r²SCAN+rVV10": 7.8, "r²SCAN": 8.0, "PBEsol": 9.0, "LDA": 8.5, "HSE06": 6.7}, "d33f_pm_per_V": {"r²SCAN+rVV10": -4.13, "r²SCAN": -3.66, "PBEsol": -4.04, "LDA": -4.43, "HSE06": -3.43}, "C11_C22_C33_GPa": {"r²SCAN+rVV10": [388, 397, 383], "r²SCAN": [365, 396, 388], "PBEsol": [375, 382, 370], "LDA": [412, 401, 381], "HSE06": [363, 410, 402]}, "C23_C13_C12_GPa": {"r²SCAN+rVV10": [129, 113, 151], "r²SCAN": [128, 105, 140], "PBEsol": [127, 114, 149], "LDA": [135, 131, 169], "HSE06": [132, 103, 139]}, "C44_C55_C66_GPa": {"r²SCAN+rVV10": [91, 93, 131], "r²SCAN": [89, 87, 126], "PBEsol": [84, 87, 125], "LDA": [89, 96, 135], "HSE06": [92, 86, 126]}, "Hill_bulk_and_shear_moduli_GPa": {"r²SCAN+rVV10": [217, 113], "r²SCAN": [210, 110], "PBEsol": [212, 106], "LDA": [229, 113], "HSE06": [213, 112]}, "gap_eV": {"r²SCAN+rVV10": 4.45, "r²SCAN": 4.45, "PBEsol": 3.92, "LDA": 3.94, "HSE06": 5.61}, "lattice_constants_A": {"r²SCAN+rVV10": [5.26, 5.05, 5.073], "r²SCAN": [5.276, 5.061, 5.088], "PBEsol": [5.25, 5.042, 5.063], "LDA": [5.206, 5.006, 5.022], "HSE06": [5.262, 5.051, 5.078]}, "what_explains_them_in_r²SCAN+rVV10": {"volume_per_cation_site_A3": 33.69, "density_g_per_cm3": 7.148, "by_element": {"Zr": {"coordination": 6.8, "bond_A": 2.146, "bader_charge_e": 2.69, "mean_born_charge_e": 5.35, "shift_against_O_pm_per_MV_per_cm": 0.82, "shift_against_O_pm_per_percent_of_strain": -1.16}, "Hf": {"coordination": 6.8, "bond_A": 2.134, "bader_charge_e": 2.73, "mean_born_charge_e": 5.27, "shift_against_O_pm_per_MV_per_cm": 0.79, "shift_against_O_pm_per_percent_of_strain": -1.11}, "O": {"coordination": 3.4, "bond_A": 2.142, "bader_charge_e": -1.35, "mean_born_charge_e": -2.67}}, "anions'_mean_polar_shift_A": 0.288, "effective_polar_frequency_per_cm": 309, "ions'_part_of_the_permittivity_33": {"linear": 20.2, "between fields of ±1 MV/cm": 20.2}, "with_the_ions_clamped": {"e33_C_per_m2": 0.65, "C33_GPa": 431}, "ions'_part_of_e33_C_per_m2": {"linear": -2.23, "between strains of ±0.5%": -2.24}}}, "tetragonal (P4₂/nmc)": {"mean_static_permittivity": {"r²SCAN+rVV10": 54.1, "r²SCAN": 65.8, "PBEsol": 57.0, "LDA": 43.1, "HSE06": 57.1}, "static_permittivity's_principal_values": {"r²SCAN+rVV10": [18.0, 70.6, 73.6], "r²SCAN": [17.8, 87.4, 92.1], "PBEsol": [19.2, 74.4, 77.4], "LDA": [19.8, 53.9, 55.8], "HSE06": [18.1, 75.8, 77.4]}, "mean_optical_permittivity": {"r²SCAN+rVV10": 5.02, "r²SCAN": 4.99, "PBEsol": 5.49, "LDA": 5.5, "HSE06": 4.67}, "Hill_bulk_and_shear_moduli_GPa": {"r²SCAN+rVV10": [199, 77]}, "gap_eV": {"r²SCAN+rVV10": 4.7, "r²SCAN": 4.71, "PBEsol": 4.12, "LDA": 4.05, "HSE06": 5.85}, "lattice_constants_A": {"r²SCAN+rVV10": [5.195, 5.073, 5.073], "r²SCAN": [5.22, 5.084, 5.084], "PBEsol": [5.176, 5.063, 5.063], "LDA": [5.109, 5.025, 5.024], "HSE06": [5.197, 5.07, 5.07]}, "share_of_Hf_and_Zr_with_eight_bonds_of_those_that_vacancies_allow": {"r²SCAN+rVV10": 1.0, "r²SCAN": 1.0, "PBEsol": 1.0, "LDA": 1.0, "HSE06": 1.0}, "what_explains_them_in_r²SCAN+rVV10": {"volume_per_cation_site_A3": 33.42, "density_g_per_cm3": 7.206, "by_element": {"Zr": {"coordination": 6.7, "bond_A": 2.157, "bader_charge_e": 2.7, "mean_born_charge_e": 5.42, "shift_against_O_pm_per_MV_per_cm": 2.63}, "Hf": {"coordination": 6.5, "bond_A": 2.137, "bader_charge_e": 2.74, "mean_born_charge_e": 5.36, "shift_against_O_pm_per_MV_per_cm": 2.87}, "O": {"coordination": 3.3, "bond_A": 2.152, "bader_charge_e": -1.35, "mean_born_charge_e": -2.7}}, "anions'_mean_tetragonal_shift_along_a_b_c_A": [0.26, 0.01, 0.0], "effective_polar_frequency_per_cm": 193, "ions'_part_of_the_permittivity_33": {"linear": 68.2, "between fields of ±1 MV/cm": 67.8}}}, "monoclinic (P2₁/c)": {"mean_static_permittivity": {"r²SCAN+rVV10": 19.1, "r²SCAN": 19.4, "PBEsol": 20.0, "LDA": 19.0, "HSE06": 18.6}, "static_permittivity's_principal_values": {"r²SCAN+rVV10": [15.6, 20.0, 21.8], "r²SCAN": [16.0, 20.2, 22.1], "PBEsol": [16.4, 20.8, 22.9], "LDA": [15.5, 19.7, 21.7], "HSE06": [15.7, 19.2, 21.0]}, "mean_optical_permittivity": {"r²SCAN+rVV10": 4.82, "r²SCAN": 4.78, "PBEsol": 5.22, "LDA": 5.22, "HSE06": 4.45}, "Hill_bulk_and_shear_moduli_GPa": {"r²SCAN+rVV10": [175, 96]}, "gap_eV": {"r²SCAN+rVV10": 4.22, "r²SCAN": 4.21, "PBEsol": 3.64, "LDA": 3.65, "HSE06": 5.36}, "lattice_constants_A": {"r²SCAN+rVV10": [5.282, 5.118, 5.221], "r²SCAN": [5.325, 5.145, 5.211], "PBEsol": [5.289, 5.12, 5.202], "LDA": [5.234, 5.075, 5.171], "HSE06": [5.318, 5.144, 5.191]}, "what_explains_them_in_r²SCAN+rVV10": {"angles_deg": [90.0, 90.0, 99.2], "volume_per_cation_site_A3": 34.83, "density_g_per_cm3": 6.915, "by_element": {"Zr": {"coordination": 6.7, "bond_A": 2.141, "bader_charge_e": 2.68, "mean_born_charge_e": 5.27, "shift_against_O_pm_per_MV_per_cm": 0.54}, "Hf": {"coordination": 6.7, "bond_A": 2.129, "bader_charge_e": 2.72, "mean_born_charge_e": 5.23, "shift_against_O_pm_per_MV_per_cm": 0.54}, "O": {"coordination": 3.4, "bond_A": 2.139, "bader_charge_e": -1.35, "mean_born_charge_e": -2.63}}, "largest_shear_stress_that_the_held_shape_leaves_GPa": 0.2, "effective_polar_frequency_per_cm": 349, "ions'_part_of_the_permittivity_33": {"linear": 15.1, "between fields of ±1 MV/cm": 15.1}}}}, "changes": {"from": "HfO2 with Zr on 75% of the cation sites, stress-free", "the polar phase's mean static permittivity": {"r²SCAN+rVV10": 0.0, "r²SCAN": 0.0, "PBEsol": 0.0, "LDA": 0.0, "HSE06": 0.0, "methods_agree_on_the_sign": "too close to tell"}, "the polar phase's e33, in C/m²": {"r²SCAN+rVV10": 0.01, "r²SCAN": 0.01, "PBEsol": 0.01, "LDA": 0.0, "HSE06": 0.0, "methods_agree_on_the_sign": "too close to tell"}, "the polar phase's d33 with its plane clamped, in pm/V": {"r²SCAN+rVV10": 0.02, "r²SCAN": 0.02, "PBEsol": 0.01, "LDA": 0.02, "HSE06": 0.0, "methods_agree_on_the_sign": "too close to tell"}, "the tetragonal phase's mean static permittivity": {"r²SCAN+rVV10": 0.7, "r²SCAN": 0.7, "PBEsol": 0.5, "LDA": 0.3, "HSE06": 0.3, "methods_agree_on_the_sign": "too close to tell"}, "the monoclinic phase's mean static permittivity": {"r²SCAN+rVV10": 0.0, "r²SCAN": -0.1, "PBEsol": 0.0, "LDA": 0.0, "HSE06": 0.0, "methods_agree_on_the_sign": "too close to tell"}}, "r²SCAN+rVV10_structure_of_the_polar_phase": {"cell_A": [[10.521, 0.0, 0.0], [0.0, 10.101, 0.0], [0.0, 0.0, 10.146]], "fractional_positions": {"Zr": "0.9842 0.9915 0.0009; 0.9846 0.9916 0.4992; 0.0151 0.7587 0.7502; 0.9842 0.4915 0.0009; 0.9846 0.4916 0.4992; 0.0151 0.2587 0.7502; 0.7652 0.9914 0.7502; 0.7341 0.7584 0.0009; 0.7345 0.7583 0.4992; 0.7652 0.4914 0.7502; 0.7341 0.2584 0.0009; 0.7346 0.2583 0.4992; 0.4842 0.9915 0.0009; 0.4846 0.9916 0.4992; 0.5151 0.7587 0.7502; 0.4842 0.4915 0.0009; 0.4846 0.4916 0.4992; 0.5151 0.2587 0.7502; 0.2652 0.9914 0.7502; 0.2341 0.7584 0.0009; 0.2346 0.7583 0.4992; 0.2652 0.4914 0.7502; 0.2341 0.2584 0.0009; 0.2346 0.2583 0.4992", "Hf": "0.0160 0.7589 0.2500; 0.0160 0.2589 0.2500; 0.7661 0.9912 0.2500; 0.7661 0.4912 0.2500; 0.5160 0.7589 0.2500; 0.5160 0.2589 0.2500; 0.2661 0.9912 0.2500; 0.2661 0.4912 0.2500", "O": "0.8657 0.8556 0.8750; 0.8838 0.8559 0.6241; 0.8666 0.8557 0.3734; 0.8835 0.8553 0.1257; 0.9336 0.5897 0.8193; 0.8159 0.5897 0.5685; 0.9321 0.5908 0.3177; 0.8139 0.5882 0.0694; 0.8657 0.3556 0.8750; 0.8838 0.3559 0.6241; 0.8666 0.3557 0.3734; 0.8835 0.3553 0.1257; 0.9336 0.0897 0.8193; 0.8159 0.0897 0.5685; 0.9321 0.0908 0.3177; 0.8139 0.0882 0.0695; 0.6158 0.8944 0.8750; 0.6338 0.8941 0.6241; 0.6167 0.8943 0.3734; 0.6335 0.8947 0.1257; 0.6835 0.6603 0.8192; 0.5659 0.6604 0.5686; 0.6820 0.6592 0.3175; 0.5638 0.6618 0.0695; 0.6158 0.3944 0.8750; 0.6338 0.3941 0.6241; 0.6167 0.3943 0.3734; 0.6335 0.3947 0.1257; 0.6835 0.1603 0.8192; 0.5659 0.1604 0.5686; 0.6820 0.1592 0.3175; 0.5638 0.1618 0.0695; 0.3657 0.8556 0.8750; 0.3838 0.8559 0.6241; 0.3666 0.8557 0.3734; 0.3835 0.8553 0.1257; 0.4336 0.5897 0.8193; 0.3159 0.5897 0.5685; 0.4321 0.5908 0.3177; 0.3139 0.5882 0.0695; 0.3658 0.3556 0.8750; 0.3838 0.3559 0.6241; 0.3666 0.3557 0.3734; 0.3835 0.3553 0.1257; 0.4336 0.0897 0.8193; 0.3159 0.0897 0.5685; 0.4321 0.0908 0.3177; 0.3139 0.0882 0.0695; 0.1158 0.8944 0.8750; 0.1338 0.8941 0.6241; 0.1167 0.8943 0.3734; 0.1335 0.8947 0.1257; 0.1835 0.6603 0.8192; 0.0659 0.6604 0.5686; 0.1820 0.6592 0.3175; 0.0638 0.6618 0.0695; 0.1158 0.3944 0.8750; 0.1338 0.3941 0.6241; 0.1167 0.3943 0.3734; 0.1335 0.3947 0.1257; 0.1835 0.1603 0.8192; 0.0659 0.1604 0.5686; 0.1820 0.1592 0.3175; 0.0638 0.1618 0.0695"}}, "run_times": ["one phase's search with PET-MAD, and its r²SCAN+rVV10 relaxations in our DFT code, 6 runs (96 atoms): 94 to 223 s each on 8 vCPUs (AMD EPYC, Intel Xeon).", "r²SCAN+rVV10 relaxations and responses to fields and strains, for 3 phases, in our DFT code (96 atoms): 2,617 s on 16 vCPUs (AMD EPYC).", "the phases relaxed again in r²SCAN, in our DFT code, with steps from PET-MAD (96 atoms): 256 s on 8 vCPUs (AMD EPYC).", "r²SCAN relaxations and responses to fields and strains, for 3 phases, in our DFT code (96 atoms): 2,661 s on 16 vCPUs (Intel Xeon).", "the phases relaxed again in PBEsol, in our DFT code, with steps from PET-MAD (96 atoms): 91 s on 8 vCPUs (AMD EPYC).", "PBEsol relaxations and responses to fields and strains, for 3 phases, in our DFT code (96 atoms): 1,108 s on 16 vCPUs (AMD EPYC).", "the phases relaxed again in LDA, in our DFT code, with steps from PET-MAD (96 atoms): 106 s on 8 vCPUs (AMD EPYC).", "LDA relaxations and responses to fields and strains, for 3 phases, in our DFT code (96 atoms): 1,675 s on 16 vCPUs (Intel Xeon).", "HSE06 relaxations and responses to fields and strains, for 3 phases, in our DFT code (96 atoms): 20,999 s on 16 vCPUs (AMD EPYC)."]}